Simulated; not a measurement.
{"formula": "Y2Ru4IrB4", "space_group": "Fmmm", "property": "orbital make-up of the electronic states", "method": {"name": "r²SCAN, with Löwdin's projections of the states", "program": "our DFT code", "known_error": "In our tests on 61 crystals, our DFT code and VASP agreed within 0.05 eV on a centre and 1 point on a share nine times in ten, but another choice of orbitals often changes a share by 10 to 60% of itself, and typically moves a centre by 0.1 eV, or by 0.3 for an early metal's d and 0.7 for a metal's p."}, "notes": ["Our DFT code projects the states on free atoms' orbitals, made orthogonal by Löwdin's method, and our own script averages over energy, so counts and shares are approximate.", "A shell's centre is the mean energy of the middle 80% of its filled states, over all its element's atoms, and its marks are the means around their 10% and 90% points. Its count includes its share of the bonds, so a formally empty shell has one too.", "Energies are from the Fermi level, and states are counted down to −12 eV, or −17 for Y 4d and B 2p. A shell may have gaps between its marks, so its centre is a mean and needn't be a level. Weight in a distant band can pull a mark far out, and the centre too.", "Densities of states are of both spins, and are converged to about 5%, except beside narrow peaks and in dips. Those at the Fermi level are averaged over about 0.1 eV, so beside a steep edge they take in its tail.", "The rest of the states lies in shells that aren't named, such as most elements' outer s, or in no orbital, as between the atoms. Most metals' empty p shells aren't projected on, so their neighbours' counts and shares take in part of that weight.", "The d shell of Y is wide enough to take in part of the neighbours' states, so its weight in the filled states and at the Fermi level can be too high.", "These states are calculated without spin–orbit coupling, which would split Ir 5d."], "structure": {"cell": {"a": 5.492, "b": 9.496, "c": 11.534}, "sites": [["Y", "8i", 0, 0, 0.3599], ["Ru", "8e", 0.25, 0.25, 0], ["Ru", "8f", 0.25, 0.25, 0.25], ["Ir", "4a", 0, 0, 0], ["B", "16m", 0, 0.1651, 0.1316]], "relaxed_in": "r²SCAN", "starting_structure": "a calculated one from the Open Quantum Materials Database"}, "values": {"filled_shells": {"Y 4d": {"electrons_per_atom": 1.8, "centre_eV": -2.62, "lower_mark_eV": -6.7, "upper_mark_eV": -0.4}, "Ru 4d": {"electrons_per_atom": 7.3, "centre_eV": -2.7, "lower_mark_eV": -5.9, "upper_mark_eV": -0.5}, "Ir 5d": {"electrons_per_atom": 7.8, "centre_eV": -3.28, "lower_mark_eV": -6.2, "upper_mark_eV": -1.0}, "B 2p": {"electrons_per_atom": 2.4, "centre_eV": -3.8, "lower_mark_eV": -6.0, "upper_mark_eV": -1.2}}, "states_at_the_fermi_level_per_eV_per_atom": 0.53, "mean_states_per_eV_per_atom_in_ranges_from_the_fermi_level": {"−1.5 to 0 eV": 0.79, "−0.3 to 0 eV": 0.7, "0 to 0.3 eV": 0.48, "0 to 1.5 eV": 0.3}, "shares_at_the_fermi_level_percent": {"Ru 4d": 57, "B 2p": 15, "Y 4d": 12, "Ir 5d": 8, "the rest": 7}, "states_at_the_fermi_level_per_eV_per_atom_of_its_element": {"Y 4d": 0.36, "Ru 4d": 0.84, "Ir 5d": 0.48, "B 2p": 0.22}}, "ground_state": {"method": "r²SCAN", "program": "our DFT code", "energy_above_hull_meV_per_atom": 13, "magnetic_order": "none"}, "notes_on_the_results": {"notes": ["Within 1.5 eV of the Fermi level the density of states, per eV and atom and averaged over about 0.1 eV, is highest (0.91) at −1.35 eV. Within 1.5 eV of the Fermi level it is lowest (0.12) at +0.70 eV."]}, "run_times": {"this_property": ["Our DFT code, r²SCAN single point with density of states (11 atoms, 8×8×8 k-mesh, 15×15×15 k-mesh for the density of states): 28 s on 16 vCPUs (AMD EPYC)."]}}